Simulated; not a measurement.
{"film": "amorphous Ga₂O₃", "defect": "an oxygen vacancy", "method": "Plane-wave PAW DFT in VASP 6.6.1, with the potentials In_d, Ga_d_GW, Zn, O and H, at 450 eV, in a periodic amorphous cell of about 72 metal atoms, made self-consistent at the one k-point (¼, ¼, ¼). Each run begins with a rough one in PBEsol, which in a charged cell gives a BRMIX warning, as it starts from neutral atoms. Every run is a single point at a structure that r²SCAN relaxed in our DFT code, in a cell that a learned potential had quenched. A defect's structure is a minimum from a search about one site. It needn't be the lowest there, nor its charge the stable one. The cell has one defect for about 100 O, and a uniform background cancels any charge. Its O are matched to the perfect film's by the least movement, which also names any vacant site, and a distance from the defect is from the nearest of that site and its H. r²SCAN and LAK are meta-GGAs, and HSE06 is a screened hybrid. A quadrupole coupling, as NMR sees it, is C_Q = eQV_zz/h, where V_zz is the largest principal value in size of the electric field gradient at the nucleus, with the atoms at rest and no spin. η is that tensor's asymmetry, from 0 to 1, and near 1 the sign of C_Q means little. Q is 2.85783 for ²H, −25.58 for ¹⁷O, 772 for ¹¹⁵In, 107 for ⁷¹Ga and 122 for ⁶⁷Zn, in mb (Pyykkö, Mol. Phys. 116, 1328, 2018), the last good to 8%. The cores are frozen, so their polarisation is left out. The atoms described are any H, any hydroxyl's O, the nearest metal to any H on metal and, where electrons are trapped, the nearby metal or pair of metals whose spheres gain most s electrons in r²SCAN. Beside an H, those must also match the metals that hold the electrons in our DFT code. If that leaves no O or no metal, the most changed one is added, which is that within 4 Å whose 1s level the defect moves most, up or down. In, Ga and Zn count as bonded to O within 2.65, 2.35 and 2.5 Å, and to H within 2.45, 2.2 and 2.25, and H to O within 1.3.", "film's_making": "The film is modelled by 8 cubic, periodic and stoichiometric cells of 180 atoms, with no surface and no hydrogen of their own. A learned potential cooled each from a melt, at 10 K/ps from 1,900 to 700 K, at no pressure. r²SCAN relaxed the cells to zero pressure, though a cube keeps a shear stress of about 1 GPa, and aged them: it put a vacancy (neutral, and +2) or a proton at each O, or a hydride beside each metal atom, relaxed, undid that and relaxed again, and kept any form that was over 0.04 eV lower with no O–O or metal–metal bond. A wider search can still find lower ones. A sputtered or ALD film isn't made so, and its structure may differ.", "known_errors": "Against PySCF's r²SCAN with all electrons in 11 small molecules, the gradients at In, Ga and Zn were on average 10 to 12% too small with the usual potentials, and 2 to 4% with semicore ones, which free the next s and p shells. With either they were about 4% too small at O, and 3% too large at H. In four cells of amorphous InGaZnO₄, semicore potentials raised In's by 10%, Ga's by 9% and Zn's by 4%. No value here is corrected for that. In five defects' cells with the usual potentials, a cutoff of 600 eV or four k-points moved an element's in r²SCAN by under 1% on average. No larger cell was tried, and no second code has repeated a film.", "lab_check": "Against seven measured couplings of Zn, Ga and O in crystalline oxides and hydroxides, r²SCAN's median miss was 20%, which misses our bar of 15%, LAK's 20% and HSE06's 18%. r²SCAN's were 20 to 26% too small at three Ga, 43% at the one Zn, and up to 17% too large at three O. With semicore potentials, which we tried afterwards, its median miss was 18%. We found none at In or H, or in a film.", "series": "Quadrupole couplings: oxygen vacancies in amorphous Ga₂O₃", "cell": {"name": "cell 7, site 131", "atoms_with_no_defect": "Ga72 O108", "side_Å": 12.8, "film's_density_g/cm³": 5.26}, "charge": "+2", "metals_about_the_vacant_site_in_the_perfect_film": "Ga3", "atoms_within_4_Å_of_the_defect_or_described_below,_by_their_numbers_in_this_cell,_xyz_in_Å": "the vacant site: 0.00 0.00 0.00; O 159: 0.12 -1.54 -0.17; Ga 4: 1.36 -0.38 -1.03; Ga 19: -1.67 -1.04 0.36; O 77: 1.06 1.50 -0.95; O 158: -2.19 -0.36 -1.36; O 80: 0.05 0.30 2.75; Ga 39: 1.35 2.31 0.72; O 112: 2.46 0.93 1.36; O 132: -0.29 2.73 1.39; O 128: -1.35 -1.90 2.07; O 89: 1.18 -0.45 -2.86; Ga 25: 0.28 -2.75 1.74; Ga 37: 1.83 -0.08 2.77; O 149: -1.35 2.74 -1.30; O 133: 2.87 -1.50 -0.74; O 106: 1.91 -1.80 2.05; Ga 34: -2.44 1.38 -1.82; O 122: -3.22 -0.20 1.15; O 144: -2.31 -2.71 -0.43; Ga 11: 0.31 2.80 -2.27; Ga 43: -0.60 -3.47 -1.06; Ga 23: -1.57 -0.65 3.42; Ga 9: -0.26 -0.07 -3.95", "about_this_form": ["The film doesn't go back once this defect is undone, so its changes include a lasting rearrangement."], "nuclei": [{"nucleus": "¹⁷O of atom 159", "is": "the most changed O within 4 Å", "neighbours_(and_how_many_O_each_metal_has)": "Ga at 1.91 Å (4 O), Ga at 1.93 Å (5 O), Ga at 2.24 Å (5 O), Ga at 2.27 Å (5 O)", "from_the_defect_Å": 1.55, "in_the_perfect_film": "Ga at 1.83 Å (4 O), Ga at 1.85 Å (5 O), Ga at 1.89 Å (5 O)", "moved_from_there_Å": 1.11, "in_the_perfect_film_in_r²SCAN": {"C_Q_MHz": 4.89, "η": 0.46}, "C_Q_MHz": {"r²SCAN": 3.68, "LAK": 3.55, "HSE06": 3.78}, "η": {"r²SCAN": 0.5, "LAK": 0.46, "HSE06": 0.53}}, {"nucleus": "⁷¹Ga of atom 43", "is": "the most changed metal within 4 Å", "neighbours": "O at 1.88, 1.93, 1.97, 2.02 and 2.24 Å; nearest metal Ga at 2.70 Å", "from_the_defect_Å": 3.68, "in_the_perfect_film": "O at 1.85, 1.89, 1.93, 1.96 and 2.10 Å; nearest metal Ga at 2.77 Å", "moved_from_there_Å": 0.26, "in_the_perfect_film_in_r²SCAN": {"C_Q_MHz": -16.1, "η": 0.49}, "C_Q_MHz": {"r²SCAN": 32.3, "LAK": 32.5, "HSE06": 33.2}, "η": {"r²SCAN": 0.88, "LAK": 0.88, "HSE06": 0.9}}], "other_atoms_within_4_Å": {"columns": "the atom (and its neighbours), its distance from the defect in Å, C_Q in MHz in the perfect film in r²SCAN, the same here in r²SCAN, LAK and HSE06, and η here in r²SCAN", "rows": ["Ga 4 (4 O) 1.76 30.4 15.1 15.1 15.6 0.90", "Ga 19 (5 O) 2.00 17.9 25.5 25.6 26.4 0.14", "O 77 (Ga3) 2.07 5.86 6.32 5.92 6.57 0.54", "O 158 (Ga3) 2.60 4.79 5.54 5.29 5.68 0.54", "O 80 (Ga3) 2.76 4.54 4.01 3.71 4.17 0.56", "Ga 39 (4 O) 2.76 -14.3 22.6 22.6 23.2 0.78", "O 112 (Ga3) 2.96 6.02 4.33 4.08 4.50 0.11", "O 132 (Ga3) 3.08 5.85 6.25 5.96 6.34 0.51", "O 128 (Ga3) 3.12 5.09 3.87 3.66 4.00 0.42", "O 89 (Ga3) 3.12 6.25 6.27 5.92 6.44 0.21", "Ga 25 (5 O) 3.27 -15.0 22.6 22.6 23.2 0.38", "Ga 37 (4 O) 3.32 9.6 11.5 11.5 11.7 0.72", "O 149 (Ga3) 3.32 4.82 5.25 4.97 5.36 0.30", "O 133 (Ga3) 3.33 5.93 6.73 6.43 6.86 0.43", "O 106 (Ga3) 3.33 5.98 6.58 6.28 6.72 0.10", "Ga 34 (4 O) 3.34 19.2 19.5 19.9 20.3 0.94", "O 122 (Ga3) 3.43 5.57 5.57 5.35 5.67 0.29", "O 144 (Ga4) 3.58 -1.80 2.07 2.04 2.07 0.20", "Ga 11 (5 O, was 6 O) 3.62 -22.6 -33.6 -33.9 -34.7 0.14", "Ga 23 (5 O) 3.83 12.8 -16.6 -16.8 -17.1 0.90", "Ga 9 (4 O) 3.96 14.8 16.4 16.3 17.0 0.93"]}, "run_times": ["r²SCAN ground state, with core levels and field gradients, in VASP, 2 runs (179 to 180 atoms): 592 to 1,113 s each on 16 vCPUs (AMD EPYC).", "LAK ground state, with core levels and field gradients, in VASP (179 atoms): 625 s on 16 vCPUs (Intel Xeon).", "HSE06 ground state, with core levels and field gradients, in VASP (179 atoms): 5,049 s on 16 vCPUs (Intel Xeon)."]}